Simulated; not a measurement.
{"formula": "ScAlCO", "space_group": "P6_3mc", "property": "phonon spectrum", "method": {"name": "harmonic phonons by finite displacements in r²SCAN", "program": "The DFT code for the forces and phonopy 4.13 for the interpolation, with our own scripts for the force constants and sums", "known_error": "In our tests of r²SCAN on insulators without moments, the highest optical frequency at Γ, without any longitudinal shift, was typically 1.3% from the measured one (91 crystals) and the entropy at 298 K 1.2% (62), with nine in ten within about 6 and 4%, but one soft polar mode was 30% too low."}, "notes": ["The force constants are from frozen waves at 8 distinct wavevectors, on a superlattice that is at least 11 Å across.", "The LO–TO splitting is from Born charges and ε∞ found by perturbation theory with r²SCAN.", "The sums over the modes are given whether or not the crystal survives to each temperature, and leave out anharmonicity and thermal expansion.", "An instability between the calculated wavevectors could be missed, as could a weak one to a uniform strain.", "The Debye temperature is that of a Debye spectrum with the same mean frequency, and can lie far from the usual one, which rests on the sound waves.", "The dispersion's lines are in the reciprocal axes of the conventional cell, and run from Γ up to the wave that doubles the primitive cell. A point with * is interpolated, which is least sure for the lowest branches, and can make a real mode imaginary. At ζ = 0 the longitudinal modes have their shift for that direction.", "The remaining notes are on the crystal's structure and ground state.", "The gap in r²SCAN is typically 20 to 30% too narrow, by our tests."], "values": {"has_imaginary_modes": false, "highest_frequency_cm-1": 829, "optical_frequencies_at_gamma_cm-1": [128, 128, 222, 222, 238, 238, 289, 346, 346, 349, 349, 362, 411, 600, 600, 600, 600, 614, 680, 694, 829], "frequencies_at_zone_boundary_cm-1": {"A": [87, 87, 87, 87, 168, 168, 232, 232, 232, 232, 347, 347, 347, 347, 444, 444, 600, 600, 600, 600, 673, 673, 828, 828], "M": [174, 205, 208, 218, 276, 291, 299, 317, 356, 360, 370, 370, 408, 412, 480, 495, 540, 557, 601, 602, 663, 668, 733, 738], "L": [192, 192, 211, 211, 288, 288, 310, 310, 365, 365, 366, 366, 396, 396, 497, 497, 548, 548, 602, 602, 664, 664, 736, 736]}, "dispersion_cm-1": {"(ζ, 0, 0)": {"ζ = 0": [0, 0, 0, 128, 128, 222, 222, 238, 258, 289, 346, 346, 349, 362, 411, 419, 600, 600, 600, 614, 680, 694, 780, 829], "ζ = 1/8*": [86, 88, 140, 147, 181, 224, 234, 251, 281, 302, 343, 352, 357, 361, 393, 435, 604, 606, 606, 608, 680, 689, 776, 803], "ζ = 1/4*": [153, 154, 181, 194, 253, 256, 258, 278, 327, 342, 346, 366, 368, 380, 385, 453, 583, 609, 611, 612, 669, 678, 763, 768], "ζ = 3/8*": [176, 192, 198, 208, 271, 275, 295, 320, 342, 353, 363, 372, 394, 402, 446, 480, 550, 585, 606, 607, 662, 669, 742, 749], "ζ = 1/2": [174, 205, 208, 218, 276, 291, 299, 317, 356, 360, 370, 370, 408, 412, 480, 495, 540, 557, 601, 602, 663, 668, 733, 738]}, "(ζ, ζ, 0)": {"ζ = 0": [0, 0, 0, 128, 128, 222, 222, 238, 258, 289, 346, 346, 349, 362, 411, 419, 600, 600, 600, 614, 680, 694, 780, 829], "ζ = 1/6": [167, 184, 186, 205, 255, 267, 289, 296, 334, 346, 355, 364, 381, 383, 389, 452, 572, 602, 619, 625, 663, 674, 757, 757], "ζ = 1/4*": [175, 190, 244, 255, 271, 309, 332, 334, 346, 358, 374, 383, 397, 408, 439, 465, 532, 564, 642, 643, 661, 664, 730, 732], "ζ = 1/3": [183, 183, 272, 283, 283, 328, 341, 341, 351, 351, 379, 411, 411, 418, 449, 449, 527, 527, 656, 658, 677, 678, 710, 710], "ζ = 1/2": [174, 205, 208, 218, 276, 291, 299, 317, 356, 360, 370, 370, 408, 412, 480, 495, 540, 557, 601, 602, 663, 668, 733, 738]}, "(0, 0, ζ)": {"ζ = 0": [0, 0, 0, 128, 128, 222, 222, 238, 238, 289, 346, 346, 349, 349, 362, 490, 600, 600, 600, 600, 665, 680, 826, 829], "ζ = 1/8*": [23, 23, 43, 125, 125, 223, 223, 238, 238, 274, 346, 346, 348, 348, 374, 487, 600, 600, 600, 600, 666, 680, 826, 829], "ζ = 1/4*": [46, 46, 85, 116, 116, 226, 226, 236, 236, 243, 346, 346, 348, 348, 398, 478, 600, 600, 600, 600, 668, 678, 826, 829], "ζ = 3/8*": [67, 67, 103, 103, 127, 207, 229, 229, 234, 234, 346, 346, 348, 348, 422, 463, 600, 600, 600, 600, 670, 676, 827, 828], "ζ = 1/2": [87, 87, 87, 87, 168, 168, 232, 232, 232, 232, 347, 347, 347, 347, 444, 444, 600, 600, 600, 600, 673, 673, 828, 828]}}, "density_of_states": {"bin_width_cm-1": 50, "percent_of_modes": [0, 0, 2, 10, 6, 11, 10, 18, 6, 4, 2, 5, 9, 9, 5, 3, 0]}, "mean_frequency_cm-1": 424, "mean_frequency_by_element_cm-1": {"Sc": 266, "Al": 395, "C": 597, "O": 440}, "debye_temperature_of_the_mean_frequency_K": 814, "widest_gap_cm-1": 24, "branch_groups": [{"branches": 16, "range_cm-1": [0, 499], "kinetic_energy_percent": {"Sc": 37, "Al": 30, "O": 27}}, {"branches": 6, "range_cm-1": [523, 694], "kinetic_energy_percent": {"C": 60, "O": 22, "Al": 17}}, {"branches": 2, "range_cm-1": [710, 829], "kinetic_energy_percent": {"C": 75, "O": 13, "Al": 10}}], "zero_point_energy_meV_per_atom": 78.9, "vibrational_free_energy_meV_per_atom": {"50 K": 79, "100 K": 78, "200 K": 73, "298 K": 62, "600 K": -5, "1000 K": -149}, "vibrational_entropy_J_per_K_mol_atoms": {"50 K": 0.2, "100 K": 1.9, "200 K": 7.9, "298 K": 14.0, "600 K": 28.3, "1000 K": 40.3}, "isochoric_heat_capacity_J_per_K_mol_atoms": {"50 K": 0.8, "100 K": 4.8, "200 K": 12.9, "298 K": 17.6, "600 K": 22.6, "1000 K": 24.1}, "isochoric_specific_heat_at_298_K_J_per_g_K": 0.704, "mean_on_site_force_constant_N_per_m": {"Sc": 216, "Al": 286, "C": 265, "O": 204}, "rms_displacement_along_one_axis_at_298_K_Å": {"Sc": 0.061, "Al": 0.058, "C": 0.061, "O": 0.067}, "rms_displacement_along_one_axis_at_0_K_Å": {"Sc": 0.04, "Al": 0.043, "C": 0.051, "O": 0.052}, "rms_displacement_by_axis_at_298_K_Å": {"Sc": {"c": 0.067, "perpendicular to c": 0.058}, "Al": {"c": 0.053, "perpendicular to c": 0.061}, "C": {"c": 0.066, "perpendicular to c": 0.059}, "O": {"c": 0.056, "perpendicular to c": 0.071}}}, "structure": {"cell": {"a": 3.245, "c": 10.177}, "sites": [["Sc", "2b", "1/3", "2/3", 0], ["Al", "2a", 0, 0, 0.2167], ["C", "2b", "1/3", "2/3", 0.6381], ["O", "2a", 0, 0, 0.3932]], "relaxed_in": "r²SCAN", "starting_structure": "a calculated one from the Materials Project"}, "ground_state": {"method": "r²SCAN", "program": "dft", "energy_above_hull_meV_per_atom": 0, "magnetic_order": "none"}, "notes_on_the_results": {"notes": ["The optical frequencies at Γ are without the shift of the longitudinal modes, which takes none above the highest.", "The zone's boundary is listed only where a wave doubles the cell. The softest mode there has 53% of its kinetic energy on Sc, 24% on Al, 13% on O and 10% on C, and moves the atoms mostly perpendicular to c. Sc moves furthest."]}, "run_times": {"this_property": ["r²SCAN single point, 9 runs (8 atoms, 432 k-points): 9 to 25 s each on 4 vCPUs (AMD EPYC), summing to 2.9 min.", "r²SCAN single point, 39 runs: from 13 s (16 atoms, 216 k-points) to 67 s (48 atoms, 72 k-points) on 16 vCPUs (AMD EPYC), summing to 20 min.", "r²SCAN DFPT permittivity and Born charges with their ground state (8 atoms, 243 k-points, 576-point k-mesh for the density and further k-points of its own for the field's response): 20 s on 4 vCPUs (AMD EPYC 9R45).", "phonopy, phonon spectrum and thermal properties from given force constants (8 atoms): 3 s on 4 vCPUs (AMD EPYC).", "phonopy, phonon density of states from given force constants (8 atoms): 2 s on 4 vCPUs (AMD EPYC).", "phonopy, phonon dispersion from given force constants (8 atoms): 2 s on 4 vCPUs (AMD EPYC).", "Together these used 5.6 vCPU-hours."]}}